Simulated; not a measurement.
{"formula": "Li2TaVS4", "space_group": "P-6m2", "property": "altermagnetism and spin splitting", "method": {"name": "r²SCAN", "program": "dft", "known_error": "Its classing of a given order agreed with a second analysis for all 137 antiferromagnets in our tests, so it is as sure as the calculated order and structure."}, "notes": ["The values leave out spin–orbit coupling.", "The remaining notes are on the crystal's structure and ground state.", "A non-collinear magnetic order, of which none was calculated, may be lower.", "r²SCAN can give a metal moments that are too large, or that the real one lacks, and can choose the wrong order."], "caution": "The crystal's structure or ground state is in some doubt; see the notes after the results.", "values": {"is_altermagnet": false, "largest_spin_moment_within_a_sphere_μB": 1.27}, "structure": {"cell": {"a": 3.333, "c": 12.767}, "sites": [["Li", "2g", 0, 0, 0.2539], ["Ta", "1a", 0, 0, 0], ["V", "1b", 0, 0, 0.5], ["S", "2h", "1/3", "2/3", 0.1234], ["S", "2i", "2/3", "1/3", 0.3853]], "relaxed_in": "r²SCAN", "starting_structure": "a calculated one from the Open Quantum Materials Database"}, "ground_state": {"method": "r²SCAN", "program": "dft", "energy_above_hull_meV_per_atom": 18, "magnetic_order": "antiferromagnetic"}, "notes_on_the_results": {"notes": ["In the calculated order, spins are opposed in 2/3 of the V–V pairs at 3.33 Å. The real crystal's pattern can be another.", "It isn't an altermagnet, since a translation takes one spin's atoms to the other's, which makes the two spins' bands the same at every k-point. None of the orders that were searched is one.", "The remaining notes are on the crystal's structure and ground state.", "In its magnetic order, a distortion shifts atoms by up to 0.01 Å, which is averaged out in the structure that is given.", "The ground state's bands, in r²SCAN, touch or overlap only slightly, and that functional can close a real gap."]}}